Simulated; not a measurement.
{"formula": "Mg3Sb2", "space_group": "P-3m1", "property": "relaxed structure and ground state", "method": {"name": "revPBE", "program": "dft", "in_general": "The crystal is relaxed with density functional theory in a plane-wave PAW code, using revPBE, a GGA functional, with spin. DFT starts from a learned potential's guess (PET-MAD or PET-OMat) where that lies near the starting structure, and from the starting structure too where the guess goes far. A few collinear magnetic orders are tried wherever a moment survives, and the relaxation keeps the starting symmetry unless such an order lowers it. All this is at 0 K, for perfectly ordered crystals, without zero-point energy, spin–orbit coupling, a Hubbard U or long-range dispersion forces."}, "values": {"volume_Å3_per_atom": 27.21, "density_g_per_cm3": 3.86, "formation_energy_eV_per_atom": -0.377, "band_gap_eV": 0.14, "least_direct_gap_eV": 0.98, "magnetic_order": "none"}, "structure": {"cell": {"a": 4.633, "c": 7.32}, "sites": [["Mg", "1a", 0, 0, 0], ["Mg", "2d", "1/3", "2/3", 0.3672], ["Sb", "2d", "1/3", "2/3", 0.7736]], "relaxed_in": "revPBE", "starting_structure": "a measured one from the Crystallography Open Database", "before_relaxation": {"space_group": "P-3m1", "cell": {"a": 4.573, "c": 7.229}, "sites": [["Mg", "1a", 0, 0, 0], ["Mg", "2d", "1/3", "2/3", 0.37], ["Sb", "2d", "1/3", "2/3", 0.765]]}}, "measured": ["Measured at an unlisted temperature: a = 4.573 Å and c = 7.229 Å (Zeitschrift für Physikalische Chemie, Abteilung B: Chemie der Elementarprozesse, Aufbau der Materie 21, 138, 1933; COD 1539534). Cells that old were often given in kX units, and so may be 0.2% too short. The relaxed volume is 3.9% larger. In the measured cell, the relaxed fractional coordinates put every atom within 0.07 Å of its measured place."], "notes_on_the_results": {"notes": ["Relaxed Mg₃Sb₂: space group P-3m1, 5 atoms in the primitive cell, 27.21 Å³ per atom, 3.86 g/cm³", "Neighbours: Mg1 has 6 Sb at 3.15 Å [octahedron, angles 85 to 95°]. Mg2 has 4 Sb (3 at 2.87 and 1 at 2.98 Å) and 3 Mg at 3.31 Å. Sb has 7 Mg (3 at 2.87, 1 at 2.98 and 3 at 3.15 Å).", "Formation energy: −0.377 eV per atom, from hcp Mg (space group P6_3/mmc) and rhombohedral Sb (space group R-3m).", "Magnetism: no moments survive from a start with parallel spins.", "Band gap (revPBE): 0.14 eV, indirect, from Γ to a point near k = (0.42, 0, 0.34). The least direct gap is 0.98 eV, at Γ. Here k is in the reciprocal axes of the conventional cell."]}, "run_times": {"this_calculation": ["revPBE single point, 4 runs (5 atoms): from 1 s (108 k-points, light settings) to 5 s (100 k-points, spin-polarised) on 4 vCPUs, summing to 12 s.", "revPBE relaxation (5 atoms, 196 k-points, 5 steps): 12 s on 4 vCPUs (Intel Xeon).", "revPBE single point with band energies, 3 runs (5 atoms, 240 k-points): from 4 s (bands at 42 k-points) to 9 s (bands at 118 k-points) on 4 vCPUs (Intel Xeon), summing to 17 s.", "Together these used 2.7 vCPU-minutes."]}}